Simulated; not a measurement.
{"formula": "Am(BF4)3", "space_group": "P6_3/m", "property": "band gap", "method": {"name": "HSE06, without phonons or spin–orbit coupling", "program": "our DFT code", "known_error": "We have no test on such magnets, and in our tests on four magnetic dioxides of actinides HSE06 missed the measured gap by 0.3 eV on average."}, "notes": ["The least direct gap is taken within one spin.", "With americium this gap may depend on the code: in our one test, of its diiodide, VASP's was 0.4 eV narrower than our DFT code's.", "HSE06's band edges were sought on its k-mesh, at points where the ground state's bands lie at or near their edges, and where its own levels pointed to a narrower gap. So a place that symmetry doesn't fix is usually taken from those bands, and is only rough.", "HSE06 with spin–orbit coupling isn't set up here for magnets.", "Spin–orbit coupling, which is left out, splits a partly filled f shell, and may change this gap markedly.", "Coordinates of k are in the reciprocal axes of the conventional cell.", "The remaining notes are on the crystal's structure and ground state.", "Nearly all the compounds of Am from which the hull is built are copies of like elements' compounds, so a missing competing phase is likelier than usual.", "A partly filled 5f shell has several states in r²SCAN, and a calculation can end in one that is up to 0.1 eV per atom above the lowest, with another gap and another ranking of the magnetic orders. In our tests against measurement, r²SCAN bound trivalent americium too weakly, by about 0.8 eV for each Am atom, and tetravalent by 0.4. So it can make americium divalent where it really isn't.", "The ground state's moments on americium are the spins alone, without the orbital moments that spin–orbit coupling brings. In trivalent americium, the usual kind, the orbital moment cancels the spin, so americium may really have no moment.", "r²SCAN puts the filled 5f levels of americium too high and the empty ones too low, so the real gap may be much wider than r²SCAN's, as it was by 1.5 to 2 eV in our tests of three dioxides.", "The ground state's two gaps alone don't show whether spin–orbit coupling has inverted the bands.", "r²SCAN can choose the wrong magnetic order, or give one to a crystal that really has none."], "caution": "The crystal's structure or ground state is in some doubt; see the notes after the results.", "values": {"band_gap_eV": 3.74, "gap_type": "indirect, but nearly direct", "valence_top_at": "L", "conduction_bottom_at": "M", "least_direct_gap_eV": 3.76, "least_direct_gap_at": "near k = (0.06, 0.44, 0.31)", "band_gap_with_spin_orbit_eV": null}, "structure": {"cell": {"a": 8.999, "c": 5.812}, "sites": [["Am", "2c", "1/3", "2/3", 0.25], ["B", "6h", 0.384, 0.0929, 0.25], ["F", "6h", 0.0264, 0.472, 0.25], ["F", "6h", 0.2136, 0.0145, 0.25], ["F", "12i", 0.2006, 0.7427, 0.5535]], "relaxed_in": "r²SCAN", "starting_structure": "a guess, made by putting other elements into another crystal's structure, with its cell estimated from like compounds, by learned potentials and a fit to DFT's volumes"}, "ground_state": {"method": "r²SCAN", "program": "our DFT code", "energy_above_hull_meV_per_atom": 0, "band_gap_eV": 0.8, "band_gap_with_spin_orbit_eV": 0.52, "magnetic_order": "ferromagnetic", "kind_of_order_is_decided_in_this_method": false}, "notes_on_the_results": {"notes": ["Both edges belong to the majority spin.", "The remaining notes are on the crystal's structure and ground state.", "The magnetic order is undecided, since the lowest states are too close to rank with confidence.", "A distortion to a lower symmetry strains the crystal by up to 0.4% and shifts atoms by up to 0.03 Å, which is averaged out in the structure that is given."]}, "run_times": {"this_property": ["Our DFT code, HSE06 single point with band energies, 2 runs (32 atoms, 24 k-points, bands at 6 k-points, spin-polarised): 13 to 14 min each on 16 vCPUs (Intel Xeon).", "Our DFT code, PBEsol+U single point, 2 runs (32 atoms, 9 k-points, spin-polarised): 14 to 53 s each on 4 vCPUs (Intel Xeon).", "Our DFT code, PBEsol+U search for the lowest filling of the orbitals (32 atoms, 9 k-points, spin-polarised, light settings): 3.2 min on 4 vCPUs (Intel Xeon).", "Together these used 7.5 vCPU-hours."]}}